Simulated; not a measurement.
{"formula": "AgVO3", "space_group": "Cm", "property": "second-order optical susceptibility", "method": {"name": "r²SCAN perturbation theory to third order, for the electrons at low frequency with the ions held", "program": "The DFT code, with our own scripts for the figures over directions", "known_error": "In our tests on 17 crystals with gaps over 1.5 eV in r²SCAN, a main entry was typically 15% from the one measured with infrared light and at worst 3 times it, in NaNO₂, and small entries were far rougher."}, "notes": ["The response has local fields but no excitons, and keeps r²SCAN's own gap, which is about 1.7 eV on its k-mesh, though a mesh can miss the band edges.", "d is half of χ⁽²⁾, in Voigt's notation with x along a, y along b and z normal to both. Symmetry, and Kleinman's at low frequency, gives the entries that aren't listed, and all change sign in the inverted crystal.", "A powder's d is Kurtz and Perry's root mean square over orientations, which ignores phase matching. The largest d is a size, without its sign.", "The remaining notes are on the crystal's structure and ground state.", "r²SCAN puts Cu's and Ag's filled d levels too high, so such a compound's gap is typically 0.8 to 1.5 eV too narrow, and can close."], "values": {"powder_d_pm_per_V": 4.32, "largest_d_with_pump_and_harmonic_polarised_alike_pm_per_V": 7.13, "light_polarised_for_that_d": "at θ = 10° from z and φ = 0° from x", "d_pm_per_V": {"d33": 6.94, "d32": -5.37, "d11": 2.48, "d31": 1.29, "d13": 0.75, "d12": -0.74}, "refractive_indices_for_light_polarised": {"at θ = 40° from z and φ = 180° from x": 2.362, "at θ = 50° from z and φ = 0° from x": 2.526, "along b": 2.549}, "miller_ratio_pm_per_V": 0.032}, "structure": {"cell": {"a": 18.106, "b": 3.553, "c": 8.012, "beta": 104.64}, "sites": [["Ag", "2a", 0, 0, 0], ["Ag", "2a", 0.0988, 0, 0.7311], ["Ag", "2a", 0.2973, 0, 0.9079], ["Ag", "2a", 0.5508, 0, 0.3697], ["V", "2a", 0.2294, 0, 0.4303], ["V", "2a", 0.4205, 0, 0.6383], ["V", "2a", 0.6772, 0, 0.0944], ["V", "2a", 0.8719, 0, 0.3021], ["O", "2a", 0.1428, 0, 0.4645], ["O", "2a", 0.2005, 0, 0.1529], ["O", "2a", 0.2894, 0, 0.6247], ["O", "2a", 0.3601, 0, 0.3651], ["O", "2a", 0.4279, 0, 0.8517], ["O", "2a", 0.5129, 0, 0.6302], ["O", "2a", 0.5852, 0, 0.104], ["O", "2a", 0.6712, 0, 0.8814], ["O", "2a", 0.7389, 0, 0.3607], ["O", "2a", 0.8126, 0, 0.1024], ["O", "2a", 0.8989, 0, 0.575], ["O", "2a", 0.9587, 0, 0.27]], "relaxed_in": "r²SCAN", "starting_structure": "a calculated one from the Materials Project"}, "ground_state": {"method": "r²SCAN", "program": "dft", "energy_above_hull_meV_per_atom": 0, "magnetic_order": "none"}, "notes_on_the_results": {"notes": ["Miller's ratio is the powder's d over the cube of the mean linear susceptibility. The run bounds its own numerical error at 0.02 pm/V in an entry of d."]}, "run_times": {"this_property": ["r²SCAN DFPT Raman tensors and χ⁽²⁾ with their ground state (20 atoms, 147 k-points, further k-points of its own for the field's response): 8 s on one H100 GPU."]}}